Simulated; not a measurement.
{"formula": "Ti2CN", "space_group": "R-3m", "property": "electron–phonon coupling and superconductivity", "method": {"name": "Harmonic phonons and their coupling to the electrons by linear response in r²SCAN, without spin–orbit coupling, and then the isotropic Eliashberg equations, with an assumed μ* of 0.13, the conventional value (arXiv:cond-mat/9604124), which we take at the phonons' root mean square energy", "program": "dft", "known_error": "In our tests on 39 superconductors it gave 0.3 to 5.5 times the measured transition temperature, and typically 1.3 times, on 20 its λ was typically 1.5 times the value inferred from experiment, and a few metals that hardly superconduct, or don't, got transitions of up to 12 K."}, "notes": ["The mesh of phonons stands for a supercell 12 Å wide. The electrons' smearing of 0.4 eV, with which the phonons were calculated, can hide a weak charge-density wave. For the sums over the Fermi surface, the phonons and their coupling were interpolated onto a much denser mesh.", "Our own script gets the gap at 0 K, which is Δ and not 2Δ, from the isotropic transition by Mitrović's fit, the coherence length from that gap, and the penetration depth from λ and the plasma energy, as means over directions for a crystal without defects."], "caution": "The crystal's structure or ground state is in some doubt; see the notes after the results.", "values": {"electron_phonon_coupling_lambda": 0.46, "lambda_by_the_element_that_moves": {"Ti": 0.28, "C": 0.09, "N": 0.09}, "three_lowest_branches_share_of_lambda_percent": 33, "most_strongly_coupled_share_of_the_zone_that_gives_half_of_lambda_percent": 40, "superconducting_temperature_K": 2.0, "superconducting_temperature_at_other_mu_star_K": {"0.10": 3.8, "0.16": 0.88}, "superconducting_temperature_anisotropic_K": 2.4, "superconducting_temperature_by_mcmillans_formula_K": 2.3, "superconducting_temperature_by_allen_and_dynes_formula_K": 2.3, "superconducting_gap_meV": 0.3, "gap_spread_percent": 56, "london_penetration_depth_nm": 38, "coherence_length_nm": 320, "sommerfeld_coefficient_with_phonon_enhancement_mJ_per_K2_per_mol_of_formula_units": 4.5, "states_of_both_spins_at_fermi_level_per_eV_per_atom": 0.33, "plasma_energy_eV": 6.3, "root_mean_square_fermi_speed_1e6_m_per_s": 0.68, "coupling_weighted_logarithmic_mean_phonon_energy_meV": 43, "coupling_weighted_root_mean_square_phonon_energy_meV": 51, "lambda_times_mean_square_phonon_energy_meV2": 1200, "phonon_energy_below_which_half_of_lambda_lies_meV": 41, "highest_phonon_energy_meV": 89}, "structure": {"cell": {"a": 3.023, "c": 14.855}, "sites": [["Ti", "6c", 0, 0, 0.2508], ["C", "3a", 0, 0, 0], ["N", "3b", 0, 0, 0.5]], "relaxed_in": "r²SCAN", "starting_structure": "a calculated one from the Materials Project"}, "ground_state": {"method": "r²SCAN", "program": "dft", "energy_above_hull_meV_per_atom": 8, "magnetic_order": "none"}, "notes_on_the_results": {"notes": ["The anisotropic transition temperature is from equations that let the gap vary over the Fermi surface, and follow the density of states away from the Fermi level. At a quarter of that temperature, the middle 90% of the states at the Fermi level have gaps of 0.25 to 0.44 meV, a spread of 56% of their mean.", "With an eighth of the points on the mesh for the Fermi surface, λ comes out within 1%, and the transition within 0.1 K. The full mesh's density of states is within 3% of the converged one. The phonons' own mesh wasn't refined.", "The remaining notes are on the crystal's structure and ground state.", "The crystal lies 8 meV per atom above another structure of this formula, one from our own calculations in space group I4_1/amd."]}, "run_times": {"this_property": ["r²SCAN single point (4 atoms, 256 k-points): 3 s on 4 vCPUs (Intel Xeon 6975P-C).", "r²SCAN relaxation, 2 runs (4 atoms): 9 s (864 k-points, 5 steps) and 17 s (5,324 k-points, 4 steps) on 4 vCPUs (Intel Xeon).", "r²SCAN DFPT electron–phonon coupling with its ground state, Boltzmann resistivity and Eliashberg equations (4 atoms, 864 k-points, 32-point q-mesh, 16,384-point fine k- and q-mesh): 23 min on 16 vCPUs (AMD EPYC).", "Together these used 6.2 vCPU-hours."]}}